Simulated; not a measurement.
{"material": "amorphous SiO₂/largely crystalline HfO₂ with an oxide layer of Tm, at 3.6×10¹⁴ cations/cm²", "family": "thinner and thicker dipole layers between amorphous silica and largely crystalline hafnia", "design": {"dopant": "Tm", "codopant": null, "share": 50, "cations": 4}, "added_cations_1e14_per_cm2": {"Tm": 3.63}, "method": "Learned potentials made this structure. NEP89 quenched the two films, and PET-MAD relaxed them, and then, with every mass set to 25 u, melted the middle of the stack at 5000 K, held it at 3200 K for 4.5 ps, cooled it to 1400 K in 9 ps and then to 100 K, and relaxed it. r²SCAN in our DFT code at 500 eV (PAW, Γ point, dipole correction) then relaxed it for up to 12 steps, towards 0.12 eV/Å. Atoms tagged 0 stayed where the potentials put them, and those tagged 2 moved as one body. The undoped stacks' and crystalline oxides' values were calculated beforehand in our DFT code, with the same PAW files. A threshold shift is the vacuum step of a blank, which is the same stack with a layer of HfO₂, less this stack's. The learned potential is poor for open 4f shells, so it melted Lu in place of Tm, and only the DFT relaxation tells the two apart. There Tm is trivalent, with its 4f electrons held in the core, so their levels are left out of the gap. The blank's layer has as many cations as this one. What HSE06 adds to the blank is taken from a blank with eight. No cell was tested for whether bonds still join the silica to the hafnia.", "check_against_measurements": "At this dose the method failed its check. With La, Al and Y, mean shifts from the blank were 0.165 V off, where predicting no shift gives 0.166, though the three came out in the measured order. From the stack with no layer, which wasn't the check's zero, they were 0.05 V off. The measured values were interpolated or scaled from other doses, and the other elements and quantities are unchecked at this one. No measured shift was compared for Tm.", "limits": "There is no silicon channel, gate metal or fixed charge, and the layer was put at the interface by hand. The potentials have no explicit long-range electrostatics. PET-MAD's energies favour large dipoles more than r²SCAN's do, so it probably exaggerates differences between layers. The slab's free faces can set its gap. The melt's height is fixed by an assumed volume for each oxide, which the added thickness mostly repeats.", "note": "This is one small glass. Its step scatters from glass to glass by 0.6 to 1.2 V, depending on the layer, so only the mean of many is a prediction. A state's shares are as our DFT code divides it among the atoms, and another division would give other shares.", "caution": "Some of these results are doubtful; see the notes after them.", "zero_of_the_shifts": "The blank only adds HfO₂ to HfO₂, which should shift nothing, yet its vacuum step lies 0.21 ± 0.05 V from that of the stack with no layer, for an unknown cause. So the zero of these shifts is unsure by about that much, and those from the blank were mostly more negative than the measured ones. This layer's mean shift is negative from the blank and positive from the stack with no layer, so the calculation doesn't show which way it moves a threshold.", "threshold_shift_of_all_cells_V": {"mean": -0.012, "standard_error": 0.068, "cells": 128, "mean_from_the_stack_with_no_layer": 0.201}, "r2SCAN": {"vacuum_step_hafnia_less_silica_eV": -1.705, "slab_gap_eV": 4.245, "highest_filled_state_shares": {"O": 0.95, "Si": 0.02, "Hf": 0.01, "Tm": 0.02}, "lowest_empty_state_shares": {"O": 0.42, "Si": 0.0, "Hf": 0.57, "Tm": 0.01}, "threshold_shift_V": 0.242, "largest_force_left_eV_per_angstrom": 0.595, "dopants": {"Tm": {"effective_coordination_number": 5.18, "oxygen_bond_angstrom": 2.236, "share_of_its_oxygens_on_Si": 0.59, "share_of_its_oxygens_on_Hf": 0.65}}, "Si_O_Si_bridges": 41, "oxygens_on_one_Si": 14, "O_O_bonds": 0}, "structure_from_the_learned_potentials": {"cell_angstrom": [10.5, 10.5, 28.0], "elements": "O Si O Si O O Si Si O Si O Si O O O O Si O O O O Si Si O O O Si O O O O O Si O O O O Si O O O O Si O O Si Si Si O O O Si O O Si O O O O O O Si Si O O O O O Si Si Si Si O O O O O Hf O Hf O Hf O O O O Hf O O O Hf O O O Hf Hf O O O O O Hf O O O Hf O O O O O Hf Hf Hf Hf Hf Hf O O Hf O O O O Hf Hf O Hf O O Hf O Hf O O O O Hf Hf Hf O O O O Tm O O Tm Tm O Tm O O O", "tags": "1100011110000011101010000110011010101000100101000000110010011111111111001212111211112212122112111112212212221221121221222122121222221111221212111111111111", "positions_angstrom": [[2.42, 7.955, 11.025], [7.973, 5.228, 13.196], [5.775, 4.204, 5.629], [0.482, 7.724, 6.272], [7.397, 4.171, 7.639], [2.66, 3.738, 10.079], [7.078, 2.697, 11.418], [7.426, 10.426, 11.422], [9.116, 5.072, 14.336], [7.151, 4.893, 6.192], [1.87, 5.605, 8.508], [2.647, 4.184, 8.518], [4.549, 8.046, 6.53], [10.038, 4.964, 7.504], [6.979, 2.806, 9.789], [5.423, 6.475, 11.231], [5.578, 7.273, 9.89], [0.224, 9.252, 5.728], [7.174, 7.86, 10.023], [6.677, 8.81, 7.643], [7.59, 3.871, 12.375], [1.114, 0.074, 6.18], [10.056, 5.0, 5.872], [2.691, 8.866, 8.433], [0.391, 0.531, 7.549], [0.334, 4.255, 11.444], [1.812, 3.548, 11.468], [0.072, 7.45, 7.848], [1.223, 1.496, 5.399], [10.188, 6.214, 9.976], [8.057, 1.393, 11.712], [8.544, 4.627, 5.368], [3.042, 8.973, 9.99], [0.797, 4.043, 5.392], [1.452, 1.985, 11.619], [3.434, 2.932, 5.683], [7.092, 10.378, 9.854], [5.918, 7.465, 7.161], [4.088, 4.281, 7.782], [10.306, 6.548, 5.39], [4.129, 4.516, 15.032], [8.363, 1.619, 7.734], [0.286, 5.98, 8.528], [8.655, 6.052, 11.957], [2.669, 10.062, 6.234], [7.677, 1.557, 15.372], [9.507, 0.617, 8.356], [7.537, 9.067, 8.989], [5.611, 6.534, 8.453], [2.092, 7.518, 6.22], [8.942, 9.605, 8.461], [4.738, 3.371, 6.586], [5.93, 10.191, 12.136], [10.23, 0.846, 9.888], [7.131, 2.637, 8.123], [1.788, 3.089, 7.646], [6.735, 6.146, 13.74], [5.706, 2.26, 7.356], [6.842, 6.506, 6.224], [6.217, 5.735, 16.614], [5.684, 2.245, 12.176], [1.011, 0.584, 10.935], [2.644, 4.483, 14.284], [4.683, 8.66, 9.953], [2.106, 6.037, 14.522], [4.397, 0.778, 14.058], [8.242, 9.293, 12.226], [2.412, 10.463, 10.34], [5.693, 0.962, 13.165], [10.207, 5.765, 11.517], [1.808, 2.898, 6.008], [3.081, 8.616, 6.868], [10.211, 8.232, 14.292], [1.959, 8.998, 22.628], [4.207, 2.641, 17.389], [5.459, 8.996, 22.624], [5.452, 7.908, 18.583], [0.377, 6.245, 18.37], [7.275, 0.703, 16.74], [3.71, 2.599, 22.19], [0.437, 7.382, 16.671], [3.717, 1.085, 18.388], [6.873, 2.945, 15.373], [7.045, 0.708, 14.117], [3.712, 4.068, 20.799], [7.212, 4.067, 20.808], [5.593, 3.802, 16.612], [1.968, 6.555, 22.572], [2.059, 5.32, 18.904], [0.209, 4.071, 20.812], [7.209, 2.594, 22.195], [3.546, 7.371, 16.608], [8.828, 0.123, 19.028], [8.959, 6.554, 22.58], [3.698, 6.752, 18.532], [0.161, 0.906, 18.434], [0.248, 10.149, 16.939], [7.938, 7.912, 17.758], [1.992, 0.115, 18.994], [1.963, 3.747, 22.62], [7.214, 1.342, 20.608], [4.144, 9.594, 15.064], [3.718, 6.596, 20.614], [0.202, 1.345, 20.614], [1.519, 3.488, 14.869], [5.462, 5.186, 21.096], [0.207, 9.317, 20.814], [7.212, 6.595, 20.617], [1.362, 2.213, 17.428], [3.708, 9.316, 20.807], [8.958, 3.746, 22.628], [7.091, 6.248, 18.449], [0.114, 3.056, 16.213], [3.711, 7.848, 22.201], [0.108, 6.348, 14.92], [0.209, 7.85, 22.208], [8.96, 5.187, 21.104], [0.038, 4.973, 16.691], [5.461, 1.303, 22.56], [7.21, 7.847, 22.204], [3.708, 1.342, 20.608], [9.286, 1.589, 15.073], [7.212, 9.314, 20.81], [5.461, 6.552, 22.574], [1.766, 8.93, 16.972], [0.208, 2.599, 22.198], [3.61, 10.175, 16.959], [5.46, 10.43, 21.091], [0.212, 6.597, 20.622], [8.958, 8.998, 22.632], [1.958, 10.434, 21.097], [5.457, 3.744, 22.621], [6.541, 9.226, 17.59], [2.221, 9.157, 14.907], [2.73, 4.128, 12.684], [6.824, 3.463, 18.116], [1.958, 1.307, 22.565], [8.958, 10.434, 21.098], [7.54, 1.711, 18.554], [1.963, 5.187, 21.098], [4.487, 8.126, 13.636], [8.956, 1.304, 22.571], [9.307, 2.373, 17.798], [5.245, 5.382, 18.995], [6.344, 7.834, 12.506], [0.6, 10.114, 12.226], [0.554, 6.518, 12.636], [9.603, 10.092, 13.715], [4.916, 6.578, 15.15], [5.628, 0.344, 18.841], [1.763, 8.202, 12.952], [8.974, 5.557, 18.953], [1.913, 7.843, 18.676], [5.873, 8.768, 15.798]]}, "structure_after_r2SCAN": {"cell_angstrom": [10.5, 10.5, 28.0], "elements": "O Si O Si O O Si Si O Si O Si O O O O Si O O O O Si Si O O O Si O O O O O Si O O O O Si O O O O Si O O Si Si Si O O O Si O O Si O O O O O O Si Si O O O O O Si Si Si Si O O O O O Hf O Hf O Hf O O O O Hf O O O Hf O O O Hf Hf O O O O O Hf O O O Hf O O O O O Hf Hf Hf Hf Hf Hf O O Hf O O O O Hf Hf O Hf O O Hf O Hf O O O O Hf Hf Hf O O O O Tm O O Tm Tm O Tm O O O", "tags": "1100011110000011101010000110011010101000100101000000110010011111111111001212111211112212122112111112212212221221121221222122121222221111221212111111111111", "positions_angstrom": [[2.202, 7.682, 10.846], [7.544, 5.146, 13.116], [5.775, 4.204, 5.629], [0.482, 7.724, 6.272], [7.397, 4.171, 7.639], [2.614, 3.647, 10.048], [6.652, 2.711, 11.341], [7.203, 10.462, 11.546], [8.671, 4.845, 14.266], [7.151, 4.893, 6.192], [1.87, 5.605, 8.508], [2.647, 4.184, 8.518], [4.549, 8.046, 6.53], [10.038, 4.964, 7.504], [6.923, 2.85, 9.742], [5.471, 6.396, 11.242], [5.601, 7.217, 9.91], [0.224, 9.252, 5.728], [7.162, 7.857, 10.017], [6.677, 8.81, 7.643], [6.832, 3.83, 12.486], [1.114, 0.074, 6.18], [10.056, 5.0, 5.872], [2.691, 8.866, 8.433], [0.391, 0.531, 7.549], [0.149, 3.96, 11.158], [1.664, 3.368, 11.341], [0.072, 7.45, 7.848], [1.223, 1.496, 5.399], [10.116, 6.166, 9.953], [7.631, 1.486, 11.839], [8.544, 4.627, 5.368], [2.937, 8.788, 10.0], [0.797, 4.043, 5.392], [1.415, 1.81, 11.618], [3.434, 2.932, 5.683], [7.145, 10.348, 9.936], [5.918, 7.465, 7.161], [4.088, 4.281, 7.782], [10.306, 6.548, 5.39], [3.637, 4.364, 14.994], [8.363, 1.619, 7.734], [0.286, 5.98, 8.528], [8.395, 5.596, 11.772], [2.669, 10.062, 6.234], [6.969, 1.564, 15.123], [9.507, 0.617, 8.356], [7.537, 9.067, 8.989], [5.611, 6.534, 8.453], [2.092, 7.518, 6.22], [8.942, 9.605, 8.461], [4.738, 3.371, 6.586], [5.582, 10.177, 11.947], [10.177, 0.82, 9.894], [7.131, 2.637, 8.123], [1.788, 3.089, 7.646], [6.473, 6.238, 13.695], [5.706, 2.26, 7.356], [6.842, 6.506, 6.224], [5.655, 5.774, 16.412], [5.101, 2.185, 11.644], [0.889, 0.422, 10.97], [2.234, 4.458, 14.14], [4.586, 8.518, 10.07], [1.957, 6.085, 14.319], [3.505, 0.674, 13.328], [7.906, 9.423, 12.551], [2.296, 10.235, 10.463], [4.95, 0.99, 12.718], [9.958, 5.422, 11.381], [1.808, 2.898, 6.008], [3.081, 8.616, 6.868], [9.852, 7.876, 14.052], [1.433, 8.912, 22.349], [3.617, 2.585, 17.216], [4.933, 8.91, 22.345], [4.877, 7.866, 18.352], [-0.147, 6.194, 18.137], [6.641, 0.59, 16.452], [3.184, 2.512, 21.911], [0.095, 7.26, 16.434], [3.228, 0.993, 18.129], [6.446, 3.051, 15.449], [5.956, 0.983, 14.012], [3.186, 3.982, 20.52], [6.685, 3.98, 20.529], [5.058, 3.843, 16.635], [1.442, 6.469, 22.294], [1.536, 5.246, 18.645], [-0.318, 3.985, 20.533], [6.682, 2.508, 21.916], [3.0, 7.393, 16.408], [8.368, 0.045, 18.748], [8.432, 6.468, 22.301], [3.156, 6.668, 18.293], [-0.386, 0.83, 18.014], [-0.274, 10.03, 16.494], [7.282, 8.03, 17.384], [1.446, 0.047, 18.61], [1.436, 3.66, 22.341], [6.687, 1.255, 20.33], [3.531, 9.664, 14.609], [3.191, 6.51, 20.335], [-0.325, 1.259, 20.335], [0.83, 3.802, 14.614], [4.936, 5.099, 20.817], [-0.32, 9.23, 20.536], [6.686, 6.508, 20.339], [0.665, 2.099, 16.844], [3.182, 9.23, 20.529], [8.431, 3.659, 22.349], [6.555, 6.375, 18.183], [-0.682, 3.072, 15.863], [3.184, 7.761, 21.922], [-0.22, 6.078, 14.74], [-0.317, 7.763, 21.929], [8.433, 5.1, 20.825], [-0.559, 4.904, 16.584], [4.934, 1.216, 22.281], [6.683, 7.76, 21.925], [3.182, 1.255, 20.33], [8.572, 1.507, 14.79], [6.685, 9.227, 20.531], [4.934, 6.466, 22.295], [1.342, 8.847, 16.774], [-0.319, 2.512, 21.919], [3.242, 10.125, 16.62], [4.934, 10.344, 20.812], [-0.315, 6.511, 20.344], [8.431, 8.911, 22.353], [1.431, 10.347, 20.818], [4.93, 3.658, 22.342], [5.764, 9.192, 17.139], [1.618, 9.208, 14.649], [2.473, 4.006, 12.605], [6.225, 3.283, 18.09], [1.431, 1.22, 22.286], [8.431, 10.348, 20.819], [6.989, 1.543, 18.278], [1.436, 5.101, 20.819], [3.803, 8.08, 13.337], [8.429, 1.217, 22.292], [8.707, 2.296, 17.488], [4.709, 5.282, 18.672], [5.963, 7.962, 12.583], [0.353, 9.952, 12.193], [0.274, 6.09, 12.575], [9.642, 9.882, 13.978], [4.279, 6.518, 14.905], [5.099, 0.23, 18.586], [1.465, 7.869, 12.751], [8.409, 5.62, 18.682], [1.427, 7.816, 18.498], [5.263, 8.701, 15.289]]}, "notes_on_the_results": {"known_limit": "Where our DFT code holds a lanthanide's 4f shell in the core, it uses pslibrary's PAW files with an added f projector. That projector was set by agreement with VASP, so a repeat in VASP isn't wholly independent. "}, "run_times": ["melt and quench of 2 cells with the learned potential PET-MAD, 64 runs (154 atoms): 1,906 to 5,126 s each on 4 vCPUs (AMD EPYC, Intel Xeon).", "r²SCAN relaxation in our DFT code, 128 runs (154 atoms): 114 to 823 s each on 16 vCPUs (AMD EPYC, Intel Xeon).", "HSE06 single point in our DFT code, 4 runs (154 atoms): 477 to 564 s each on 16 vCPUs (AMD EPYC)."]}